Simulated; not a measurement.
{"material": "amorphous Hf₀.₇Nb₀.₃O₁.₈₄N₀.₂ on InGaAs₂", "family": "amorphous insulators on silicon, germanium and other cubic channels", "design": {"channel": "InGaAs2", "host": "Hf", "guest": "Nb", "share": 0.3, "nitrogen": 0.1}, "what": "one periodic stack of amorphous Hf₀.₇Nb₀.₃O₁.₈₄N₀.₂ and InGaAs₂(001), with two interfaces", "formula": "Ga24Hf32In24Nb14As40N10O96", "method": "A stack is periodic, with two abrupt interfaces on InGaAs₂(001), and has no native oxide, interlayer, hydrogen or fixed charge. Both of the channel's faces end in Ga and In. The insulator has just enough extra anions to take the electrons of the faces' cut bonds. The channel is an unstrained, ordered cell of eight atoms, and not a random alloy. The insulator was melted and quenched between the faces by the learned potential PET-MAD, with every mass set to 25 u, under restraints that keep the channel whole, its back bonds free of anions, the anions apart and the film unpolarised. Then r²SCAN relaxed it for up to about eight steps at one k-point, with the channel's inner planes held, and lined up the two sides by the potentials at their atoms. The insulator's edges are medians over 6 cells of the glass alone, which PET-MAD quenched and r²SCAN relaxed. They are from PBE0 with 1/ε∞ of exact exchange, in one snapshot of PET-MAD's zero-point and 300 K vibrations. The channel's edges are HSE06's at r²SCAN's lattice, with the valence edge raised as spin–orbit coupling raises r²SCAN's. The code is our DFT code, but for the channel's lattice and spin–orbit shift and the glass's ε∞, which are VASP's.", "check_against_measurements": {"summary": "This method failed its check, against internal photoemission from one group on 12 channels and photoemission from seven groups on silicon. Between channels, a change in the insulator's conduction edge over the channel's valence edge was 0.68 eV off (root mean square), where 0.5 was allowed and predicting no change gives 0.70. A change of insulator was 0.69 eV off for electrons, against 0.64, and 0.87 for holes, against 0.92. Without silica, both were about twice as far off as predicting no change. Against internal photoemission, the conduction edges of insulators other than silica lay 0.5 eV too low on silicon, on average, and 0.5 eV too high on germanium. Barriers for holes were 0.7 eV too high on average, and Al₂O₃'s and HfO₂'s on silicon 0.9 to 2.3 eV too high. Nine of the alloy channels weren't compared, SiGe among them. The channel's gap, which the barrier for electrons subtracts, is unchecked, as are the density, the permittivity and the bonds.", "properties": {}}, "caveats": ["The potential feels no long-range field, and it sets where the ions near the interface end up, and so the interface's dipole. Melting eight pairs again in r²SCAN moved their mean barriers by up to 0.7 eV, and the standard errors leave that out.", "A stack has a gap if r²SCAN gives it over 0.3 eV at its one k-point. The others are averaged in, and the mean is unsound if they are the majority.", "By our own rule, a cell is partly crystallised if its cations' strongest Bragg peak is over half a perfect crystal's. Glassy ones have 0.15 to 0.4 of it, and some lie between.", "The hybrid's gaps of these glasses can miss those of real films by about 2 eV either way. Silica's is 9.9 eV against a measured 8.9 (Afanas'ev and Stesmans, 2000)."], "against_photoemission": "This very pair wasn't compared. In the check's HfO₂ on InGaAs₂, the insulator's conduction edge over the channel's valence edge is within 0.1 eV of one group's measured value, and the barrier for holes is 0.55 eV above what follows from that group's gap of the insulator. Nitrogen moves the valence edge, and this design may miss by another amount.", "this_stack": {"electron_barrier_ev": 1.717, "hole_barrier_ev": 2.507, "r2scan_gap_at_one_k_point_ev": 1.367}, "mean_of_all_stacks": {"electron_barrier_ev": 1.902, "hole_barrier_ev": 2.322, "percent_with_a_gap": 100.0}, "partly_crystallised": false, "strongest_bragg_peak_of_the_cations": 0.269, "mean_atom_of_the_channel_faces": {"bonds_to_insulator_anions": 2.25, "bonds_to_insulator_cations": 0.0, "bonds_along_the_face": 0.0, "share_with_under_four_bonds": 0.0}, "largest_force_left_ev_angstrom": 0.28, "quench_ps": 13.8, "structure_from_learned_potential": {"lattice_angstrom": [[11.782, 0.0, 0.0], [0.0, 11.782, 0.0], [0.0, 0.0, 32.548]], "sites_fractional": [["Ga", 0.0147, 0.0189, 0.4408], ["In", 0.2351, 0.232, 0.4484], ["Ga", 0.0167, 0.5316, 0.4382], ["In", 0.256, 0.7767, 0.4562], ["Ga", 0.4805, 0.998, 0.4468], ["In", 0.7785, 0.2799, 0.4636], ["Ga", 0.4781, 0.4942, 0.4556], ["In", 0.7032, 0.7233, 0.4668], ["As", 0.1171, 0.3751, 0.4041], ["As", 0.3928, 0.1381, 0.4032], ["As", 0.108, 0.8628, 0.4033], ["As", 0.3782, 0.6319, 0.4088], ["As", 0.6192, 0.3788, 0.4134], ["As", 0.8744, 0.1379, 0.4075], ["As", 0.6164, 0.8685, 0.4118], ["As", 0.8717, 0.6472, 0.4078], ["Ga", 0.9982, 0.2496, 0.3605], ["In", 0.2478, 0.0004, 0.3645], ["Ga", 0.9945, 0.7458, 0.3593], ["In", 0.2537, 0.5042, 0.3614], ["Ga", 0.5133, 0.2574, 0.3619], ["In", 0.7478, 0.9977, 0.3635], ["Ga", 0.4997, 0.7487, 0.3625], ["In", 0.7516, 0.5033, 0.3638], ["As", 0.1151, 0.125, 0.3167], ["As", 0.385, 0.375, 0.3167], ["As", 0.1151, 0.625, 0.3167], ["As", 0.385, 0.875, 0.3167], ["As", 0.6151, 0.125, 0.3167], ["As", 0.885, 0.375, 0.3167], ["As", 0.6151, 0.625, 0.3167], ["As", 0.885, 0.875, 0.3167], ["Ga", 0.0, 0.0, 0.2715], ["In", 0.25, 0.25, 0.2715], ["Ga", 0.0, 0.5, 0.2715], ["In", 0.25, 0.75, 0.2715], ["Ga", 0.5, 0.0, 0.2715], ["In", 0.75, 0.25, 0.2715], ["Ga", 0.5, 0.5, 0.2715], ["In", 0.75, 0.75, 0.2715], ["As", 0.1151, 0.375, 0.2262], ["As", 0.385, 0.125, 0.2262], ["As", 0.1151, 0.875, 0.2262], ["As", 0.385, 0.625, 0.2262], ["As", 0.6151, 0.375, 0.2262], ["As", 0.885, 0.125, 0.2262], ["As", 0.6151, 0.875, 0.2262], ["As", 0.885, 0.625, 0.2262], ["Ga", 0.0, 0.25, 0.181], ["In", 0.25, 0.0, 0.181], ["Ga", 0.0, 0.75, 0.181], ["In", 0.25, 0.5, 0.181], ["Ga", 0.5, 0.25, 0.181], ["In", 0.75, 0.0, 0.181], ["Ga", 0.5, 0.75, 0.181], ["In", 0.75, 0.5, 0.181], ["As", 0.1151, 0.125, 0.1357], ["As", 0.385, 0.375, 0.1357], ["As", 0.1151, 0.625, 0.1357], ["As", 0.385, 0.875, 0.1357], ["As", 0.6151, 0.125, 0.1357], ["As", 0.885, 0.375, 0.1357], ["As", 0.6151, 0.625, 0.1357], ["As", 0.885, 0.875, 0.1357], ["Ga", 0.0009, 0.9985, 0.0902], ["In", 0.2537, 0.2466, 0.0918], ["Ga", 0.9961, 0.5017, 0.0934], ["In", 0.2459, 0.7605, 0.0868], ["Ga", 0.4931, 0.9995, 0.09], ["In", 0.7443, 0.2623, 0.0925], ["Ga", 0.4956, 0.5065, 0.09], ["In", 0.7415, 0.7611, 0.0925], ["As", 0.1168, 0.3774, 0.0526], ["As", 0.3733, 0.1163, 0.0428], ["As", 0.1075, 0.8822, 0.037], ["As", 0.3952, 0.6397, 0.0419], ["As", 0.6164, 0.3881, 0.045], ["As", 0.8883, 0.1388, 0.0525], ["As", 0.614, 0.8848, 0.0435], ["As", 0.8741, 0.6286, 0.0529], ["Ga", 0.0149, 0.2423, 0.006], ["In", 0.2198, 0.0317, 0.9882], ["Ga", 0.9798, 0.7373, 0.0014], ["In", 0.2327, 0.522, 0.0101], ["Ga", 0.4881, 0.2603, 0.0085], ["In", 0.723, 0.0529, 0.0104], ["Ga", 0.5298, 0.7481, 0.9934], ["In", 0.7356, 0.5306, 0.0003], ["O", 0.0906, 0.1247, 0.5489], ["O", 0.8954, 0.7891, 0.8803], ["O", 0.4314, 0.2258, 0.9275], ["O", 0.8127, 0.4599, 0.8129], ["O", 0.8645, 0.3792, 0.6533], ["Nb", 0.002, 0.4903, 0.9524], ["Nb", 0.6279, 0.9302, 0.8628], ["O", 0.4353, 0.8241, 0.9593], ["O", 0.9148, 0.7891, 0.7775], ["Hf", 0.0086, 0.4431, 0.6813], ["N", 0.1577, 0.3871, 0.525], ["O", 0.7095, 0.286, 0.8349], ["O", 0.5906, 0.5719, 0.6913], ["Nb", 0.2762, 0.7778, 0.7459], ["O", 0.0771, 0.6196, 0.9844], ["O", 0.399, 0.7757, 0.5678], ["Hf", 0.9495, 0.5355, 0.8438], ["N", 0.862, 0.57, 0.9561], ["Nb", 0.2144, 0.7183, 0.8371], ["O", 0.5746, 0.8038, 0.5163], ["O", 0.8679, 0.2231, 0.7841], ["O", 0.125, 0.1175, 0.7597], ["O", 0.7045, 0.8609, 0.9098], ["O", 0.3298, 0.7818, 0.8015], ["N", 0.649, 0.3526, 0.9103], ["O", 0.417, 0.3141, 0.6542], ["O", 0.7658, 0.5987, 0.6355], ["Nb", 0.5352, 0.7181, 0.701], ["Hf", 0.3304, 0.3023, 0.5435], ["Hf", 0.8315, 0.2026, 0.649], ["Nb", 0.7691, 0.3389, 0.7755], ["N", 0.159, 0.0743, 0.4509], ["Hf", 0.5132, 0.6604, 0.5358], ["O", 0.0057, 0.5461, 0.7342], ["O", 0.6132, 0.4139, 0.6199], ["Hf", 0.2115, 0.019, 0.7991], ["Hf", 0.3858, 0.8885, 0.9089], ["O", 0.0447, 0.6769, 0.8385], ["O", 0.7324, 0.0744, 0.8923], ["O", 0.3127, 0.4282, 0.5866], ["O", 0.7535, 0.0573, 0.5369], ["O", 0.1359, 0.8047, 0.7133], ["O", 0.6331, 0.066, 0.8245], ["O", 0.6749, 0.1725, 0.6023], ["O", 0.5778, 0.5906, 0.4829], ["Hf", 0.5958, 0.1875, 0.9189], ["O", 0.1458, 0.5899, 0.4692], ["O", 0.0025, 0.4745, 0.8953], ["O", 0.9298, 0.1385, 0.6028], ["Nb", 0.0955, 0.1975, 0.7102], ["O", 0.5993, 0.7627, 0.7503], ["O", 0.7764, 0.4243, 0.727], ["O", 0.2585, 0.1746, 0.6899], ["O", 0.6675, 0.2711, 0.6754], ["O", 0.474, 0.1041, 0.7428], ["O", 0.5617, 0.844, 0.6658], ["O", 0.0915, 0.2715, 0.6468], ["O", 0.8411, 0.0513, 0.9659], ["O", 0.0877, 0.046, 0.6675], ["Hf", 0.1563, 0.4773, 0.7689], ["O", 0.1733, 0.841, 0.5121], ["O", 0.3558, 0.6355, 0.5074], ["N", 0.3802, 0.7082, 0.7124], ["O", 0.5575, 0.4871, 0.836], ["Hf", 0.4557, 0.9215, 0.5349], ["Hf", 0.1084, 0.1258, 0.6104], ["N", 0.1202, 0.8801, 0.8187], ["N", 0.9453, 0.4913, 0.5706], ["Hf", 0.3947, 0.4385, 0.8372], ["O", 0.4987, 0.0398, 0.894], ["Hf", 0.7831, 0.6967, 0.9229], ["Nb", 0.9905, 0.3922, 0.5264], ["O", 0.75, 0.8653, 0.6171], ["O", 0.7047, 0.8496, 0.8214], ["Nb", 0.6205, 0.1396, 0.5419], ["Hf", 0.8392, 0.7524, 0.6462], ["Hf", 0.1799, 0.0241, 0.5094], ["O", 0.2693, 0.5759, 0.8417], ["O", 0.503, 0.838, 0.8665], ["O", 0.1378, 0.4848, 0.6422], ["O", 0.7417, 0.0638, 0.6682], ["O", 0.6515, 0.2608, 0.51], ["Hf", 0.2549, 0.3481, 0.6354], ["Hf", 0.2299, 0.8142, 0.5691], ["Nb", 0.2294, 0.536, 0.5134], ["Hf", 0.8637, 0.9473, 0.9228], ["O", 0.6056, 0.1691, 0.9796], ["O", 0.9786, 0.6179, 0.6644], ["Hf", 0.7431, 0.8441, 0.7608], ["O", 0.5148, 0.0853, 0.6659], ["O", 0.1255, 0.9463, 0.5995], ["Hf", 0.6311, 0.9725, 0.6313], ["Hf", 0.6305, 0.1255, 0.7139], ["O", 0.633, 0.2461, 0.7615], ["Hf", 0.5086, 0.1578, 0.8015], ["O", 0.9865, 0.9944, 0.498], ["O", 0.2215, 0.2516, 0.9028], ["O", 0.9223, 0.7123, 0.5925], ["O", 0.941, 0.2015, 0.8755], ["O", 0.9354, 0.4694, 0.4812], ["Hf", 0.3453, 0.1465, 0.8772], ["O", 0.2951, 0.9497, 0.7461], ["Hf", 0.0575, 0.606, 0.6047], ["O", 0.5325, 0.0539, 0.5006], ["Nb", 0.5492, 0.2761, 0.6259], ["O", 0.7032, 0.9956, 0.7437], ["Nb", 0.1292, 0.8901, 0.6565], ["O", 0.2825, 0.02, 0.9265], ["O", 0.157, 0.7477, 0.623], ["O", 0.8061, 0.6804, 0.5138], ["O", 0.2635, 0.7887, 0.8856], ["Hf", 0.9883, 0.7127, 0.722], ["O", 0.0537, 0.442, 0.8131], ["O", 0.2921, 0.1716, 0.5082], ["O", 0.3812, 0.3661, 0.9923], ["O", 0.176, 0.4464, 0.9555], ["O", 0.8916, 0.9902, 0.8292], ["N", 0.4331, 0.2654, 0.8417], ["O", 0.6339, 0.5958, 0.5684], ["O", 0.2876, 0.9255, 0.6643], ["O", 0.1802, 0.102, 0.8523], ["Nb", 0.9679, 0.8477, 0.8305], ["Hf", 0.7113, 0.4655, 0.6685], ["Nb", 0.6845, 0.434, 0.8646], ["O", 0.8839, 0.8046, 0.9611], ["O", 0.9341, 0.1934, 0.6976], ["O", 0.1722, 0.6328, 0.5571], ["O", 0.7782, 0.5718, 0.8783], ["O", 0.8142, 0.7463, 0.7109], ["N", 0.9, 0.2573, 0.5142], ["Hf", 0.9184, 0.1026, 0.5378], ["O", 0.3736, 0.0529, 0.8206], ["O", 0.0191, 0.9866, 0.9063], ["Hf", 0.315, 0.3621, 0.9357], ["O", 0.381, 0.4625, 0.8972], ["O", 0.9496, 0.3546, 0.9746], ["Hf", 0.8034, 0.6056, 0.5656], ["O", 0.1772, 0.6554, 0.7679], ["O", 0.4852, 0.2442, 0.5707], ["Hf", 0.0795, 0.1419, 0.9017], ["O", 0.5466, 0.9998, 0.5791], ["O", 0.6485, 0.6703, 0.9671], ["O", 0.3738, 0.911, 0.4763], ["O", 0.9753, 0.8371, 0.6699], ["Hf", 0.8188, 0.1438, 0.8408], ["O", 0.3068, 0.4232, 0.7844], ["O", 0.0988, 0.1564, 0.9683], ["O", 0.3024, 0.9716, 0.5549], ["N", 0.115, 0.3534, 0.7229], ["O", 0.2523, 0.2169, 0.5958], ["Hf", 0.361, 0.0484, 0.6977], ["O", 0.3729, 0.4208, 0.4961]]}, "structure_after_r2scan": {"lattice_angstrom": [[11.782, 0.0, 0.0], [0.0, 11.782, 0.0], [0.0, 0.0, 32.548]], "sites_fractional": [["Ga", 0.0067, 0.0089, 0.438], ["In", 0.2057, 0.2379, 0.4536], ["Ga", 0.0159, 0.5226, 0.4379], ["In", 0.239, 0.7407, 0.4571], ["Ga", 0.4731, 0.9972, 0.448], ["In", 0.784, 0.2687, 0.461], ["Ga", 0.4803, 0.4778, 0.4528], ["In", 0.7037, 0.7157, 0.4657], ["As", 0.115, 0.375, 0.4001], ["As", 0.38, 0.1433, 0.4075], ["As", 0.113, 0.8572, 0.4036], ["As", 0.3807, 0.6239, 0.409], ["As", 0.621, 0.3671, 0.4119], ["As", 0.8759, 0.1359, 0.4032], ["As", 0.6103, 0.8662, 0.4127], ["As", 0.8739, 0.6466, 0.4087], ["Ga", 0.9972, 0.2498, 0.3585], ["In", 0.2499, 0.0004, 0.3651], ["Ga", 0.9948, 0.7456, 0.3593], ["In", 0.2539, 0.504, 0.3604], ["Ga", 0.5059, 0.2498, 0.3625], ["In", 0.743, 0.9938, 0.3638], ["Ga", 0.4985, 0.7485, 0.3628], ["In", 0.7509, 0.5017, 0.3648], ["As", 0.1151, 0.125, 0.3167], ["As", 0.385, 0.375, 0.3167], ["As", 0.1151, 0.625, 0.3167], ["As", 0.385, 0.875, 0.3167], ["As", 0.6151, 0.125, 0.3167], ["As", 0.885, 0.375, 0.3167], ["As", 0.6151, 0.625, 0.3167], ["As", 0.885, 0.875, 0.3167], ["Ga", 0.0, 0.0, 0.2715], ["In", 0.25, 0.25, 0.2715], ["Ga", 0.0, 0.5, 0.2715], ["In", 0.25, 0.75, 0.2715], ["Ga", 0.5, 0.0, 0.2715], ["In", 0.75, 0.25, 0.2715], ["Ga", 0.5, 0.5, 0.2715], ["In", 0.75, 0.75, 0.2715], ["As", 0.1151, 0.375, 0.2262], ["As", 0.385, 0.125, 0.2262], ["As", 0.1151, 0.875, 0.2262], ["As", 0.385, 0.625, 0.2262], ["As", 0.6151, 0.375, 0.2262], ["As", 0.885, 0.125, 0.2262], ["As", 0.6151, 0.875, 0.2262], ["As", 0.885, 0.625, 0.2262], ["Ga", 0.0, 0.25, 0.181], ["In", 0.25, 0.0, 0.181], ["Ga", 0.0, 0.75, 0.181], ["In", 0.25, 0.5, 0.181], ["Ga", 0.5, 0.25, 0.181], ["In", 0.75, 0.0, 0.181], ["Ga", 0.5, 0.75, 0.181], ["In", 0.75, 0.5, 0.181], ["As", 0.1151, 0.125, 0.1357], ["As", 0.385, 0.375, 0.1357], ["As", 0.1151, 0.625, 0.1357], ["As", 0.385, 0.875, 0.1357], ["As", 0.6151, 0.125, 0.1357], ["As", 0.885, 0.375, 0.1357], ["As", 0.6151, 0.625, 0.1357], ["As", 0.885, 0.875, 0.1357], ["Ga", 0.0043, 0.9936, 0.0902], ["In", 0.257, 0.2427, 0.0915], ["Ga", 0.9999, 0.4968, 0.0929], ["In", 0.2502, 0.7553, 0.0864], ["Ga", 0.4951, 0.9957, 0.0896], ["In", 0.7491, 0.2573, 0.0928], ["Ga", 0.4985, 0.5024, 0.09], ["In", 0.7455, 0.7568, 0.0921], ["As", 0.1191, 0.3706, 0.0508], ["As", 0.3744, 0.1092, 0.0419], ["As", 0.1093, 0.8735, 0.0361], ["As", 0.3981, 0.6311, 0.0408], ["As", 0.6194, 0.3807, 0.0452], ["As", 0.8923, 0.1331, 0.0521], ["As", 0.6142, 0.8765, 0.043], ["As", 0.8777, 0.6224, 0.0522], ["Ga", 0.022, 0.2289, 0.0048], ["In", 0.2245, 0.0181, 0.9863], ["Ga", 0.9864, 0.7245, 0.0001], ["In", 0.2381, 0.512, 0.0072], ["Ga", 0.4934, 0.2514, 0.0087], ["In", 0.7261, 0.0446, 0.0117], ["Ga", 0.5375, 0.7342, 0.9932], ["In", 0.7418, 0.5193, 0.0007], ["O", 0.093, 0.0692, 0.5443], ["O", 0.8987, 0.7712, 0.8786], ["O", 0.4357, 0.2064, 0.923], ["O", 0.8155, 0.4328, 0.8126], ["O", 0.8601, 0.3565, 0.6513], ["Nb", 0.0079, 0.4726, 0.9514], ["Nb", 0.63, 0.9059, 0.861], ["O", 0.4445, 0.8037, 0.9566], ["O", 0.9183, 0.7623, 0.7761], ["Hf", 0.0091, 0.409, 0.6792], ["N", 0.1563, 0.3531, 0.5104], ["O", 0.7099, 0.2612, 0.8332], ["O", 0.5935, 0.575, 0.6829], ["Nb", 0.2696, 0.7491, 0.7449], ["O", 0.0815, 0.6065, 0.9822], ["O", 0.4, 0.7494, 0.5649], ["Hf", 0.954, 0.5063, 0.8425], ["N", 0.8667, 0.5494, 0.9547], ["Nb", 0.2119, 0.6892, 0.8385], ["O", 0.5757, 0.784, 0.5152], ["O", 0.8606, 0.1995, 0.7789], ["O", 0.1216, 0.0907, 0.759], ["O", 0.7068, 0.8386, 0.9078], ["O", 0.3248, 0.7384, 0.7994], ["N", 0.6514, 0.3286, 0.908], ["O", 0.4006, 0.2946, 0.6478], ["O", 0.7711, 0.5623, 0.6316], ["Nb", 0.5274, 0.7113, 0.6983], ["Hf", 0.3483, 0.2746, 0.5384], ["Hf", 0.8351, 0.1806, 0.6462], ["Nb", 0.7621, 0.3166, 0.7749], ["N", 0.1407, 0.0757, 0.4559], ["Hf", 0.5154, 0.6371, 0.533], ["O", 0.998, 0.5046, 0.7322], ["O", 0.6014, 0.3877, 0.6229], ["Hf", 0.2095, 0.9949, 0.7988], ["Hf", 0.3899, 0.8651, 0.9072], ["O", 0.0432, 0.6511, 0.8377], ["O", 0.7367, 0.0507, 0.8888], ["O", 0.2968, 0.4174, 0.5734], ["O", 0.7579, 0.0343, 0.5424], ["O", 0.1302, 0.7805, 0.7123], ["O", 0.6334, 0.0396, 0.822], ["O", 0.6759, 0.1577, 0.6024], ["O", 0.5783, 0.5778, 0.4792], ["Hf", 0.5994, 0.1641, 0.9185], ["O", 0.1437, 0.5719, 0.4728], ["O", 0.0093, 0.453, 0.8943], ["O", 0.9364, 0.1193, 0.6007], ["Nb", 0.1081, 0.1674, 0.7082], ["O", 0.5978, 0.7466, 0.7469], ["O", 0.7581, 0.405, 0.7273], ["O", 0.2664, 0.1244, 0.6926], ["O", 0.6683, 0.2482, 0.6761], ["O", 0.4842, 0.0601, 0.7412], ["O", 0.5205, 0.8656, 0.6731], ["O", 0.1058, 0.2439, 0.6436], ["O", 0.8328, 0.0336, 0.9638], ["O", 0.0858, 0.0234, 0.6644], ["Hf", 0.1567, 0.4475, 0.7664], ["O", 0.1772, 0.8207, 0.5126], ["O", 0.3565, 0.6044, 0.5051], ["N", 0.377, 0.6805, 0.7115], ["O", 0.5611, 0.4584, 0.8311], ["Hf", 0.4603, 0.9004, 0.5355], ["Hf", 0.1083, 0.0971, 0.6055], ["N", 0.1247, 0.8516, 0.8175], ["N", 0.9517, 0.4714, 0.564], ["Hf", 0.3971, 0.4124, 0.833], ["O", 0.5031, 0.0161, 0.8922], ["Hf", 0.7874, 0.6755, 0.9219], ["Nb", 0.9895, 0.3683, 0.5193], ["O", 0.7121, 0.8142, 0.629], ["O", 0.7097, 0.8249, 0.8196], ["Nb", 0.6286, 0.1205, 0.5422], ["Hf", 0.8342, 0.7155, 0.6481], ["Hf", 0.2129, 0.0014, 0.5043], ["O", 0.2575, 0.5431, 0.839], ["O", 0.5038, 0.8156, 0.8633], ["O", 0.1314, 0.46, 0.6376], ["O", 0.7445, 0.0416, 0.666], ["O", 0.6628, 0.2385, 0.5092], ["Hf", 0.2476, 0.3327, 0.6253], ["Hf", 0.2315, 0.7931, 0.5699], ["Nb", 0.2343, 0.5068, 0.5171], ["Hf", 0.8639, 0.9282, 0.9222], ["O", 0.6063, 0.1566, 0.979], ["O", 0.9797, 0.5896, 0.6638], ["Hf", 0.7478, 0.8164, 0.7594], ["O", 0.5173, 0.0852, 0.6632], ["O", 0.1225, 0.9188, 0.5991], ["Hf", 0.6252, 0.9544, 0.6331], ["Hf", 0.6365, 0.1011, 0.7141], ["O", 0.6267, 0.2197, 0.7607], ["Hf", 0.5053, 0.126, 0.7992], ["O", 0.9315, 0.969, 0.4853], ["O", 0.2241, 0.2311, 0.9016], ["O", 0.9145, 0.6897, 0.592], ["O", 0.9415, 0.1848, 0.8713], ["O", 0.9233, 0.4356, 0.4729], ["Hf", 0.3449, 0.1239, 0.876], ["O", 0.2961, 0.9169, 0.7464], ["Hf", 0.0529, 0.5854, 0.6027], ["O", 0.5383, 0.0349, 0.5018], ["Nb", 0.5438, 0.2451, 0.6286], ["O", 0.7169, 0.9685, 0.7412], ["Nb", 0.1187, 0.8652, 0.6561], ["O", 0.2876, 0.9969, 0.9246], ["O", 0.151, 0.7236, 0.6222], ["O", 0.8043, 0.6591, 0.512], ["O", 0.2692, 0.7572, 0.8856], ["Hf", 0.992, 0.6748, 0.7223], ["O", 0.0561, 0.4117, 0.8113], ["O", 0.3136, 0.1442, 0.5051], ["O", 0.3898, 0.3537, 0.9883], ["O", 0.1846, 0.4344, 0.9524], ["O", 0.8982, 0.969, 0.8248], ["N", 0.4258, 0.2392, 0.8364], ["O", 0.6332, 0.5661, 0.5648], ["O", 0.2793, 0.8909, 0.6636], ["O", 0.1779, 0.0796, 0.8513], ["Nb", 0.9686, 0.8245, 0.8287], ["Hf", 0.705, 0.4437, 0.6675], ["Nb", 0.6863, 0.412, 0.8628], ["O", 0.8888, 0.7858, 0.9592], ["O", 0.944, 0.1791, 0.6933], ["O", 0.1732, 0.6114, 0.5573], ["O", 0.7801, 0.5497, 0.8771], ["O", 0.8157, 0.7061, 0.712], ["N", 0.9053, 0.2314, 0.5119], ["Hf", 0.9222, 0.0704, 0.5313], ["O", 0.3718, 0.0235, 0.8202], ["O", 0.0175, 0.9739, 0.9057], ["Hf", 0.3205, 0.3449, 0.9327], ["O", 0.3872, 0.441, 0.8927], ["O", 0.9569, 0.3339, 0.9706], ["Hf", 0.8039, 0.5799, 0.5627], ["O", 0.1594, 0.6252, 0.7613], ["O", 0.4889, 0.2213, 0.5703], ["Hf", 0.0778, 0.1278, 0.8999], ["O", 0.5504, 0.9777, 0.5796], ["O", 0.6548, 0.6552, 0.9662], ["O", 0.3651, 0.9109, 0.4787], ["O", 0.967, 0.8109, 0.6691], ["Hf", 0.821, 0.1205, 0.8378], ["O", 0.313, 0.4069, 0.7788], ["O", 0.1013, 0.1398, 0.9664], ["O", 0.3095, 0.9483, 0.5593], ["N", 0.1274, 0.3253, 0.719], ["O", 0.2448, 0.2017, 0.5862], ["Hf", 0.3732, 0.0, 0.6956], ["O", 0.3826, 0.3937, 0.493]]}, "definitions": "The barrier for holes is the channel's valence edge less the insulator's, and that for electrons is the insulator's conduction edge less the channel's. By our own rule, the glass's valence edge passes over one filled level for every 20 anions, which in oxides usually puts it 0.2 to 0.7 eV under the highest, and with nitrogen can put it further. Its conduction edge passes over up to as many empty levels that are spread over fewer than ten atoms.", "run_times": ["r²SCAN and HSE06 on the channel's crystal in our DFT code (8 atoms): 279 s on 16 vCPUs (AMD EPYC).", "melt, quench and vibrations of the glass with PET-MAD, 6 runs (101 atoms): 1,010 to 2,439 s each on 4 vCPUs (AMD EPYC, Intel Xeon).", "r²SCAN relaxation of the glass in our DFT code, 6 runs (101 atoms): 142 to 716 s each on 16 vCPUs (AMD EPYC, Intel Xeon).", "levels of the glass in our DFT code, once with HSE06 and twice with dielectric-dependent PBE0, 6 runs (101 atoms): 367 to 940 s each on 16 vCPUs (AMD EPYC, Intel Xeon).", "melt and quench of the insulator on the channel with PET-MAD, 10 runs (240 atoms): 1,214 to 1,780 s each on 16 vCPUs (AMD EPYC).", "r²SCAN relaxation of the stack in our DFT code, 10 runs (240 atoms): 435 to 1,199 s each on 16 vCPUs (Intel Xeon)."]}